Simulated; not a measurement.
{"formula": "CuGe2As3", "space_group": "Cc", "property": "Bader charges", "method": {"name": "r²SCAN, with Bader's analysis of the density", "program": "our DFT code", "known_error": "In our tests on over 100 crystals, our DFT code's and VASP's mean charges of an element differed by 0.01 e in the median, and by about 0.3 e at most, in perchlorates, where our DFT code's match a calculation with all the electrons."}, "notes": ["A Bader charge is not an oxidation state: in a salt it's usually smaller, and in an alloy it also counts how the atoms share the space.", "Our own script averages the atoms' charges, and gives any maximum of the density on a bond between two like atoms of a non-metal or metalloid to those atoms.", "Electrons between the atoms, as in an electride, count as an atom's unless the density has a maximum there."], "structure": {"cell": {"a": 6.841, "b": 11.891, "c": 6.861, "beta": 109.19}, "sites": [["Cu", "4a", 0, 0.0835, 0], ["Ge", "4a", 0.0003, 0.2486, 0.509], ["Ge", "4a", 0.0206, 0.4179, 0.0104], ["As", "4a", 0.3654, 0.0818, 0.128], ["As", "4a", 0.3848, 0.254, 0.6248], ["As", "4a", 0.3942, 0.4224, 0.1394]], "relaxed_in": "r²SCAN", "starting_structure": "a calculated one from the Alexandria database"}, "values": {"mean_charges_e": {"Cu": 0.21, "Ge": 0.47, "As": -0.38}, "mean_basin_volumes_Å3": {"Cu": 15.7, "Ge": 19.7, "As": 25.6}}, "ground_state": {"method": "r²SCAN", "program": "our DFT code", "energy_above_hull_meV_per_atom": 0, "magnetic_order": "none"}, "run_times": {"this_property": ["Our DFT code, r²SCAN single point with Bader charges (12 atoms, 360 k-points): 25 s on 16 vCPUs (AMD EPYC)."]}}